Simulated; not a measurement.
{"formula": "CePtSn", "space_group": "Pnma", "property": "orbital make-up of the electronic states", "method": {"name": "r²SCAN, with Löwdin's projections of the states", "program": "our DFT code", "known_error": "In our tests on 61 crystals, our DFT code and VASP agreed within 0.05 eV on a centre and 1 point on a share nine times in ten, but another choice of orbitals often changes a share by 10 to 60% of itself, and typically moves a centre by 0.1 eV, or by 0.3 for an early metal's d and 0.7 for a metal's p."}, "notes": ["Our DFT code projects the states on free atoms' orbitals, made orthogonal by Löwdin's method, and our own script averages over energy, so counts and shares are approximate.", "A shell's centre is the mean energy of the middle 80% of its filled states, over all its element's atoms, and its marks are the means around their 10% and 90% points. Its count includes its share of the bonds, so a formally empty shell has one too.", "Energies are from the Fermi level, and states are counted down to −12 eV, or −17 for Ce 5d, Sn 5s and Sn 5p. A shell may have gaps between its marks, so its centre is a mean and needn't be a level. Weight in a distant band can pull a mark far out, and the centre too.", "Densities of states are of both spins, and are converged to about 5%, except beside narrow peaks and in dips. Those at the Fermi level are averaged over about 0.1 eV, so beside a steep edge they take in its tail.", "The rest of the states lies in shells that aren't named, such as most elements' outer s, or in no orbital, as between the atoms. Most metals' empty p shells aren't projected on, so their neighbours' counts and shares take in part of that weight.", "The d shell of Ce is wide enough to take in part of the neighbours' states, so its weight in the filled states and at the Fermi level can be too high.", "These states are calculated without spin–orbit coupling, which would split Ce 4f, Pt 5d and Sn 5p.", "The remaining notes are on the crystal's structure and ground state.", "r²SCAN leaves the 4f electron of trivalent Ce at the Fermi level, which can make an insulator a metal. A partly filled 4f shell has several states in r²SCAN, and a calculation can end in one that is up to 0.1 eV per atom above the lowest.", "r²SCAN can give a metal moments that are too large, or that the real one lacks, and can choose the wrong order."], "caution": "The crystal's structure or ground state is in some doubt; see the notes after the results.", "values": {"filled_shells": {"Ce 5d": {"electrons_per_atom": 2.1, "centre_eV": -2.52, "lower_mark_eV": -6.6, "upper_mark_eV": -0.3}, "Ce 4f": {"electrons_per_atom": 1.2, "centre_eV": -0.31, "lower_mark_eV": -1.8, "upper_mark_eV": -0.1}, "Pt 5d": {"electrons_per_atom": 8.9, "centre_eV": -3.38, "lower_mark_eV": -4.4, "upper_mark_eV": -2.1}, "Sn 5s": {"electrons_per_atom": 1.3, "centre_eV": -7.64, "lower_mark_eV": -8.9, "upper_mark_eV": -2.7}, "Sn 5p": {"electrons_per_atom": 2.8, "centre_eV": -2.69, "lower_mark_eV": -5.0, "upper_mark_eV": -0.4}}, "states_at_the_fermi_level_per_eV_per_atom": 0.78, "mean_states_per_eV_per_atom_in_ranges_from_the_fermi_level": {"−1.5 to 0 eV": 0.86, "−0.3 to 0 eV": 1.5, "0 to 0.3 eV": 0.56, "0 to 1.5 eV": 1.53}, "shares_at_the_fermi_level_percent": {"Ce 4f": 37, "Ce 5d": 25, "Sn 5p": 22, "Pt 5d": 9, "Sn 5s": 1, "the rest": 6}, "states_at_the_fermi_level_per_eV_per_atom_of_its_element": {"Ce 5d": 0.58, "Ce 4f": 0.88, "Pt 5d": 0.21, "Sn 5s": 0.025, "Sn 5p": 0.51}}, "structure": {"cell": {"a": 7.489, "b": 4.658, "c": 8.039}, "sites": [["Ce", "4c", 0.0131, 0.25, 0.1977], ["Pt", "4c", 0.2861, 0.25, 0.9112], ["Sn", "4c", 0.1764, 0.25, 0.5842]], "relaxed_in": "r²SCAN", "starting_structure": "a measured one from the Crystallography Open Database"}, "ground_state": {"method": "r²SCAN", "program": "our DFT code", "energy_above_hull_meV_per_atom": 0, "magnetic_order": "antiferromagnetic", "kind_of_order_is_decided_in_this_method": false}, "notes_on_the_results": {"notes": ["Within 1.5 eV of the Fermi level the density of states, per eV and atom and averaged over about 0.1 eV, is highest (5.12) at the upper end of that range. Within 1.5 eV of the Fermi level it is lowest (0.39) at +0.50 eV.", "The remaining notes are on the crystal's structure and ground state.", "The crystal's relaxation began in space group Pna2_1 with 12 atoms in the primitive cell, and ended within 0.03 Å of the higher symmetry of space group Pnma.", "The magnetic order is undecided, since the lowest states are too close to rank with confidence."]}, "run_times": {"this_property": ["Our DFT code, r²SCAN single point with density of states (24 atoms, 100 k-points, 504-point k-mesh for the density of states, spin-polarised): 5.8 min on 16 vCPUs (AMD EPYC)."]}}